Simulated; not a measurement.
{"series": "Responses to fields and strains: AlN with 16 Ca on cation sites and 8 X on cation sites, in a cell of 48 formula units, stress-free", "what_changes": "the element X", "about": "These values are gathered from the members' own records, and the series may have further members that aren't given here. A pair of members is compared in the methods that have both. The methods disagree on it if two put it in opposite orders, each by more than any stated margin, and it's otherwise too close to tell if one is within that margin. Signs are counted likewise. A percentage is null where the mean size is within the margin. Agreement between methods doesn't show that they're right.", "quantities": [{"quantity": "the wurtzite phase's static permittivity along c", "methods_and_checks": ["DFT, for one domain at 0 K, from structures that the learned potential PET-MAD proposed. Each functional has its own relaxations. Against measurements, the static permittivity of stress-free cells in r²SCAN+rVV10 had errors of −35 to +15% (9 values) in AlN and its alloys."], "members": [{"member": "Ta", "r²SCAN+rVV10": 13.16, "r²SCAN": 13.14, "PBEsol": 14.38, "LDA": 15.05, "HSE06": 13.0}, {"member": "V", "r²SCAN+rVV10": 13.98, "r²SCAN": 14.37, "PBEsol": 14.89, "LDA": 14.74, "HSE06": 13.81}], "agreement": {"margin": 0.05, "all methods": {"on_each_member's_sign": {"agree": 2, "disagree": 0}, "on_each_pair's_order": {"agree": 0, "disagree": 1}}, "r²SCAN against r²SCAN+rVV10": {"on_each_member's_sign": {"agree": 2, "disagree": 0}, "on_each_pair's_order": {"agree": 1, "disagree": 0}, "mean_difference": 0.185, "mean_absolute_difference_as_percent_of_the_mean_size": 1.5, "mean_absolute_difference_in_changes_between_members_as_percent_of_their_mean_size": 50.0}, "PBEsol against r²SCAN+rVV10": {"on_each_member's_sign": {"agree": 2, "disagree": 0}, "on_each_pair's_order": {"agree": 1, "disagree": 0}, "mean_difference": 1.07, "mean_absolute_difference_as_percent_of_the_mean_size": 7.8, "mean_absolute_difference_in_changes_between_members_as_percent_of_their_mean_size": 37.8}, "LDA against r²SCAN+rVV10": {"on_each_member's_sign": {"agree": 2, "disagree": 0}, "on_each_pair's_order": {"agree": 0, "disagree": 1}, "mean_difference": 1.33, "mean_absolute_difference_as_percent_of_the_mean_size": 9.8, "mean_absolute_difference_in_changes_between_members_as_percent_of_their_mean_size": 137.8}, "HSE06 against r²SCAN+rVV10": {"on_each_member's_sign": {"agree": 2, "disagree": 0}, "on_each_pair's_order": {"agree": 1, "disagree": 0}, "mean_difference": -0.165, "mean_absolute_difference_as_percent_of_the_mean_size": 1.2, "mean_absolute_difference_in_changes_between_members_as_percent_of_their_mean_size": 1.2}}}, {"quantity": "the wurtzite phase's e33, in C/m²", "methods_and_checks": ["DFT, for one domain at 0 K, from structures that the learned potential PET-MAD proposed. Each functional has its own relaxations. Against measurements, the constants e of stress-free cells in r²SCAN+rVV10 had errors of −13 to +24% (14 values) in AlN and its alloys."], "members": [{"member": "Ta", "r²SCAN+rVV10": 2.1, "r²SCAN": 1.97, "PBEsol": 2.27, "LDA": 2.84, "HSE06": 1.97}, {"member": "V", "r²SCAN+rVV10": 0.77, "r²SCAN": 0.63, "PBEsol": 0.84, "LDA": 0.93, "HSE06": 0.91}], "agreement": {"margin": 0.015, "all methods": {"on_each_member's_sign": {"agree": 2, "disagree": 0}, "on_each_pair's_order": {"agree": 1, "disagree": 0}}, "r²SCAN against r²SCAN+rVV10": {"on_each_member's_sign": {"agree": 2, "disagree": 0}, "on_each_pair's_order": {"agree": 1, "disagree": 0}, "mean_difference": -0.135, "mean_absolute_difference_as_percent_of_the_mean_size": 9.4, "mean_absolute_difference_in_changes_between_members_as_percent_of_their_mean_size": 0.8}, "PBEsol against r²SCAN+rVV10": {"on_each_member's_sign": {"agree": 2, "disagree": 0}, "on_each_pair's_order": {"agree": 1, "disagree": 0}, "mean_difference": 0.12, "mean_absolute_difference_as_percent_of_the_mean_size": 8.4, "mean_absolute_difference_in_changes_between_members_as_percent_of_their_mean_size": 7.5}, "LDA against r²SCAN+rVV10": {"on_each_member's_sign": {"agree": 2, "disagree": 0}, "on_each_pair's_order": {"agree": 1, "disagree": 0}, "mean_difference": 0.45, "mean_absolute_difference_as_percent_of_the_mean_size": 31.4, "mean_absolute_difference_in_changes_between_members_as_percent_of_their_mean_size": 43.6}, "HSE06 against r²SCAN+rVV10": {"on_each_member's_sign": {"agree": 2, "disagree": 0}, "on_each_pair's_order": {"agree": 1, "disagree": 0}, "mean_difference": 0.005, "mean_absolute_difference_as_percent_of_the_mean_size": 9.4, "mean_absolute_difference_in_changes_between_members_as_percent_of_their_mean_size": 20.3}}}, {"quantity": "the wurtzite phase's d33 with its plane clamped, in pm/V", "methods_and_checks": ["DFT, for one domain at 0 K, from structures that the learned potential PET-MAD proposed. Each functional has its own relaxations. Against measurements, the constants d of stress-free cells in r²SCAN+rVV10 had errors of −22 to +28% (9 values) in AlN and its alloys."], "members": [{"member": "Ta", "note": "Its own record lists a doubt. The wurtzite phase's softest strain has a modulus of 40 GPa in r²SCAN+rVV10, 43 GPa in r²SCAN, 33 GPa in PBEsol, 19 GPa in LDA and 42 GPa in HSE06, so the constants d that involve it are uncertain.", "r²SCAN+rVV10": 15.38, "r²SCAN": 14.53, "PBEsol": 19.1, "LDA": 30.08, "HSE06": 15.1}, {"member": "V", "r²SCAN+rVV10": 4.08, "r²SCAN": 3.53, "PBEsol": 4.78, "LDA": 5.02, "HSE06": 5.64}], "agreement": {"margin": 0.05, "all methods": {"on_each_member's_sign": {"agree": 2, "disagree": 0}, "on_each_pair's_order": {"agree": 1, "disagree": 0}}, "r²SCAN against r²SCAN+rVV10": {"on_each_member's_sign": {"agree": 2, "disagree": 0}, "on_each_pair's_order": {"agree": 1, "disagree": 0}, "mean_difference": -0.7, "mean_absolute_difference_as_percent_of_the_mean_size": 7.2, "mean_absolute_difference_in_changes_between_members_as_percent_of_their_mean_size": 2.7}, "PBEsol against r²SCAN+rVV10": {"on_each_member's_sign": {"agree": 2, "disagree": 0}, "on_each_pair's_order": {"agree": 1, "disagree": 0}, "mean_difference": 2.21, "mean_absolute_difference_as_percent_of_the_mean_size": 22.7, "mean_absolute_difference_in_changes_between_members_as_percent_of_their_mean_size": 26.7}, "LDA against r²SCAN+rVV10": {"on_each_member's_sign": {"agree": 2, "disagree": 0}, "on_each_pair's_order": {"agree": 1, "disagree": 0}, "mean_difference": 7.82, "mean_absolute_difference_as_percent_of_the_mean_size": 80.4, "mean_absolute_difference_in_changes_between_members_as_percent_of_their_mean_size": 121.8}, "HSE06 against r²SCAN+rVV10": {"on_each_member's_sign": {"agree": 2, "disagree": 0}, "on_each_pair's_order": {"agree": 1, "disagree": 0}, "mean_difference": 0.64, "mean_absolute_difference_as_percent_of_the_mean_size": 9.5, "mean_absolute_difference_in_changes_between_members_as_percent_of_their_mean_size": 16.3}}}, {"quantity": "the wurtzite phase's thickness coupling kt², in %", "methods_and_checks": ["DFT, for one domain at 0 K, from structures that the learned potential PET-MAD proposed. Each functional has its own relaxations. Against measurements, the coupling of stress-free cells in r²SCAN+rVV10 had errors of −4 to +94% (7 values) in AlN and its alloys."], "members": [{"member": "Ta", "r²SCAN+rVV10": 21.7, "r²SCAN": 19.8, "PBEsol": 25.4, "LDA": 39.0, "HSE06": 20.5}, {"member": "V", "r²SCAN+rVV10": 2.5, "r²SCAN": 1.7, "PBEsol": 2.9, "LDA": 3.5, "HSE06": 4.0}], "agreement": {"margin": 0.15, "all methods": {"on_each_member's_sign": {"agree": 2, "disagree": 0}, "on_each_pair's_order": {"agree": 1, "disagree": 0}}, "r²SCAN against r²SCAN+rVV10": {"on_each_member's_sign": {"agree": 2, "disagree": 0}, "on_each_pair's_order": {"agree": 1, "disagree": 0}, "mean_difference": -1.35, "mean_absolute_difference_as_percent_of_the_mean_size": 11.2, "mean_absolute_difference_in_changes_between_members_as_percent_of_their_mean_size": 5.7}, "PBEsol against r²SCAN+rVV10": {"on_each_member's_sign": {"agree": 2, "disagree": 0}, "on_each_pair's_order": {"agree": 1, "disagree": 0}, "mean_difference": 2.05, "mean_absolute_difference_as_percent_of_the_mean_size": 16.9, "mean_absolute_difference_in_changes_between_members_as_percent_of_their_mean_size": 17.2}, "LDA against r²SCAN+rVV10": {"on_each_member's_sign": {"agree": 2, "disagree": 0}, "on_each_pair's_order": {"agree": 1, "disagree": 0}, "mean_difference": 9.15, "mean_absolute_difference_as_percent_of_the_mean_size": 75.6, "mean_absolute_difference_in_changes_between_members_as_percent_of_their_mean_size": 84.9}, "HSE06 against r²SCAN+rVV10": {"on_each_member's_sign": {"agree": 2, "disagree": 0}, "on_each_pair's_order": {"agree": 1, "disagree": 0}, "mean_difference": 0.15, "mean_absolute_difference_as_percent_of_the_mean_size": 11.2, "mean_absolute_difference_in_changes_between_members_as_percent_of_their_mean_size": 14.1}}}, {"quantity": "the wurtzite phase's C33, in GPa", "methods_and_checks": ["DFT, for one domain at 0 K, from structures that the learned potential PET-MAD proposed. Each functional has its own relaxations. Against measurements, the stiffness of stress-free cells in r²SCAN+rVV10 had errors of −16 to +14% (19 values) in AlN and its alloys."], "members": [{"member": "Ta", "r²SCAN+rVV10": 136.0, "r²SCAN": 136.0, "PBEsol": 119.0, "LDA": 94.0, "HSE06": 131.0}, {"member": "V", "r²SCAN+rVV10": 190.0, "r²SCAN": 179.0, "PBEsol": 175.0, "LDA": 186.0, "HSE06": 162.0}], "agreement": {"margin": 1.5, "all methods": {"on_each_member's_sign": {"agree": 2, "disagree": 0}, "on_each_pair's_order": {"agree": 1, "disagree": 0}}, "r²SCAN against r²SCAN+rVV10": {"on_each_member's_sign": {"agree": 2, "disagree": 0}, "on_each_pair's_order": {"agree": 1, "disagree": 0}, "mean_difference": -5.5, "mean_absolute_difference_as_percent_of_the_mean_size": 3.4, "mean_absolute_difference_in_changes_between_members_as_percent_of_their_mean_size": 20.4}, "PBEsol against r²SCAN+rVV10": {"on_each_member's_sign": {"agree": 2, "disagree": 0}, "on_each_pair's_order": {"agree": 1, "disagree": 0}, "mean_difference": -16.0, "mean_absolute_difference_as_percent_of_the_mean_size": 9.8, "mean_absolute_difference_in_changes_between_members_as_percent_of_their_mean_size": 3.7}, "LDA against r²SCAN+rVV10": {"on_each_member's_sign": {"agree": 2, "disagree": 0}, "on_each_pair's_order": {"agree": 1, "disagree": 0}, "mean_difference": -23.0, "mean_absolute_difference_as_percent_of_the_mean_size": 14.1, "mean_absolute_difference_in_changes_between_members_as_percent_of_their_mean_size": 70.4}, "HSE06 against r²SCAN+rVV10": {"on_each_member's_sign": {"agree": 2, "disagree": 0}, "on_each_pair's_order": {"agree": 1, "disagree": 0}, "mean_difference": -16.5, "mean_absolute_difference_as_percent_of_the_mean_size": 10.1, "mean_absolute_difference_in_changes_between_members_as_percent_of_their_mean_size": 42.6}}}]}